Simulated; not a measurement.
{"formula": "K4TlF5", "space_group": "I4/m", "property": "Bader charges", "method": {"name": "r²SCAN, with Bader's analysis of the density", "program": "our DFT code", "known_error": "In our tests on over 100 crystals, our DFT code's and VASP's mean charges of an element differed by 0.01 e in the median, and by about 0.3 e at most, in perchlorates, where our DFT code's match a calculation with all the electrons."}, "notes": ["A Bader charge is not an oxidation state: in a salt it's usually smaller, and in an alloy it also counts how the atoms share the space.", "Our own script averages the atoms' charges, and gives any maximum of the density on a bond between two like atoms of a non-metal or metalloid to those atoms.", "The values leave out spin–orbit coupling.", "The remaining notes are on the crystal's structure and ground state.", "Without spin–orbit coupling, the gap in r²SCAN of a halide of Tl or Pb is typically about 10% too narrow.", "With spin–orbit coupling a gap in r²SCAN is usually too narrow, so it needn't be nearer the real one than the gap without."], "values": {"mean_charges_e": {"K": 0.87, "Tl": 0.81, "F": -0.86}, "mean_basin_volumes_Å3": {"K": 19.4, "Tl": 29.1, "F": 17.4}}, "structure": {"cell": {"a": 8.493, "c": 5.373}, "sites": [["K", "8h", 0.199, 0.3972, 0], ["Tl", "2a", 0, 0, 0], ["F", "2b", 0, 0, 0.5], ["F", "8h", 0.1034, 0.6919, 0]], "relaxed_in": "r²SCAN", "starting_structure": "a calculated one from the Alexandria database"}, "ground_state": {"method": "r²SCAN", "program": "our DFT code", "energy_above_hull_meV_per_atom": 11, "magnetic_order": "none"}, "run_times": {"this_property": ["Our DFT code, r²SCAN single point with Bader charges (10 atoms, 180 k-points): 6 s on 4 vCPUs (AMD EPYC)."]}}